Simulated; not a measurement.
{"formula": "Bi2CrS4", "space_group": "C2/m", "property": "electric field gradients and quadrupole couplings", "method": {"name": "r²SCAN", "program": "dft", "known_error": "In our tests on 74 crystals, none a known magnet or with a U, 83 quadrupole couplings lay typically 10% from the measured ones, but small ones can be far off, and in four salts with nearly degenerate d orbitals Fe's Mössbauer splittings were mostly 1.6 to 3 times too large."}, "notes": ["The gradients are for atoms at rest. Vzz is the tensor's principal value of largest size. A coupling is the size of eQVzz/h, for the isotope's tabulated quadrupole moment Q (Stone, IAEA, INDC(NDS)-0833, 2021, and for Bi arXiv:2503.19488). A site's number counts its element's sites in the structure's order. The gradients are calculated with harder PAW data than usual, which can change the gradients at elements other than Bi by about a tenth.", "Spin–orbit coupling is left out, which can move the gradients at and beside Bi. In our tests it moved some heavy elements' by next to nothing, and Bi's in Bi₂Se₃ by over half.", "The gradients are those of the magnetic state, whose order, uneven filling of the orbitals or slight distortion can give a site a gradient or an asymmetry that the structure's symmetry forbids. Where it makes a site's atoms differ, the largest is given. An NQR line leaves out the hyperfine field of that order, which would split it.", "The remaining notes are on the crystal's structure and ground state.", "r²SCAN can give a metal moments that are too large, or that the real one lacks, and can choose the wrong order."], "caution": "Some of these results are doubtful; see the notes after them.", "structure": {"cell": {"a": 12.536, "b": 3.94, "c": 14.708, "beta": 115.11}, "sites": [["Bi", "4i", 0.2174, 0, 0.3697], ["Bi", "4i", 0.3484, 0, 0.1384], ["Cr", "2a", 0, 0, 0], ["Cr", "2c", 0, 0, 0.5], ["S", "4i", 0.0097, 0, 0.1672], ["S", "4i", 0.159, 0, 0.6708], ["S", "4i", 0.3459, 0, 0.959], ["S", "4i", 0.3983, 0, 0.5506]], "relaxed_in": "r²SCAN", "starting_structure": "a calculated one from the Open Quantum Materials Database"}, "values": {"sites": {"Bi1": {"Vzz_1e21_V_per_m2": -6.84, "asymmetry": 0.88, "Vzz_axis": "at 40° to its shortest bond (to S)", "isotope": "209Bi", "quadrupole_coupling_size_MHz": 69.8, "highest_NQR_line_MHz": 10.9}, "Bi2": {"Vzz_1e21_V_per_m2": -25.5, "asymmetry": 0.12, "Vzz_axis": "at 19° to its shortest bond (to S)", "isotope": "209Bi", "quadrupole_coupling_size_MHz": 260, "highest_NQR_line_MHz": 43.3}, "Cr1": {"Vzz_1e21_V_per_m2": 3.26, "asymmetry": 0.15, "isotope": "53Cr", "quadrupole_coupling_size_MHz": 11.8, "highest_NQR_line_MHz": 5.94}, "Cr2": {"Vzz_1e21_V_per_m2": 4.49, "asymmetry": 0.09, "isotope": "53Cr", "quadrupole_coupling_size_MHz": 16.3, "highest_NQR_line_MHz": 8.15}, "S1": {"Vzz_1e21_V_per_m2": -4.86, "asymmetry": 0.07, "isotope": "33S", "quadrupole_coupling_size_MHz": 8.16, "highest_NQR_line_MHz": 4.08}, "S2": {"Vzz_1e21_V_per_m2": -4.87, "asymmetry": 0.25, "isotope": "33S", "quadrupole_coupling_size_MHz": 8.17, "highest_NQR_line_MHz": 4.13}, "S3": {"Vzz_1e21_V_per_m2": 4.71, "asymmetry": 0.06, "isotope": "33S", "quadrupole_coupling_size_MHz": 7.91, "highest_NQR_line_MHz": 3.96}, "S4": {"Vzz_1e21_V_per_m2": 1.9, "asymmetry": 0.34, "isotope": "33S", "quadrupole_coupling_size_MHz": 3.19, "highest_NQR_line_MHz": 1.62}}}, "ground_state": {"method": "r²SCAN", "program": "dft", "energy_above_hull_meV_per_atom": 84, "magnetic_order": "ferromagnetic", "kind_of_order_is_decided_in_this_method": false}, "notes_on_the_results": {"notes": ["By Löwdin's projections, Bi1's p orbital along the axis of Vzz holds 0.74 electrons, and the two across it 0.73 each on average; Bi2's p orbital along the axis of Vzz holds 0.78 electrons, and the two across it 0.71 each on average. These counts move charge from anions to cations, so they compare only between sites with like neighbours, and to about 0.03 electron. In our tests an imbalance of under 0.2 electron followed the gradient poorly.", "At Cr1, Cr2, S1, S2, S3 and S4, a coarser mesh of k-points may change the gradient by up to a quarter, or by 0.04 × 10²¹ V/m² where it is small.", "Where the asymmetry is near 1, Vzz's sign and axis say little.", "The remaining notes are on the crystal's structure and ground state.", "The magnetic order is undecided, since the lowest states are too close to rank with confidence.", "The ground state's bands, in r²SCAN, touch or overlap only slightly, and that functional can close a real gap.", "Spin–orbit coupling takes the ground state's density of states at the Fermi level from 0.08 to 0.18 per eV per atom."]}, "run_times": {"this_property": ["r²SCAN single point with electric field gradients, 2 runs (14 atoms, spin-polarised, 800 eV cutoff): 1.9 min (320 k-points) and 3.9 min (735 k-points) on 16 vCPUs (AMD EPYC).", "r²SCAN single point (14 atoms, 320 k-points, spin-polarised): 55 s on 16 vCPUs (AMD EPYC).", "Together these used 1.8 vCPU-hours."]}}